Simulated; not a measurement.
{"formula": "PdBi4", "space_group": "P4/nbm", "property": "orbital make-up of the electronic states", "method": {"name": "r²SCAN+rVV10, with Löwdin's projections of the states", "program": "our DFT code", "known_error": "In our tests on 61 crystals, our DFT code and VASP agreed within 0.05 eV on a centre and 1 point on a share nine times in ten, but another choice of orbitals often changes a share by 10 to 60% of itself, and typically moves a centre by 0.1 eV, or by 0.3 for an early metal's d and 0.7 for a metal's p."}, "notes": ["Our DFT code projects the states on free atoms' orbitals, made orthogonal by Löwdin's method, and our own script averages over energy, so counts and shares are approximate.", "A shell's centre is the mean energy of the middle 80% of its filled states, over all its element's atoms, and its marks are the means around their 10% and 90% points. Its count includes its share of the bonds, so a formally empty shell has one too.", "Energies are from the Fermi level, and states are counted down to −12 eV, or −17 for Bi 6s and Bi 6p. A shell may have gaps between its marks, so its centre is a mean and needn't be a level. Weight in a distant band can pull a mark far out, and the centre too.", "Densities of states are of both spins, and are converged to about 5%, except beside narrow peaks and in dips. Those at the Fermi level are averaged over about 0.1 eV, so beside a steep edge they take in its tail.", "The rest of the states lies in shells that aren't named, such as most elements' outer s, or in no orbital, as between the atoms. Most metals' empty p shells aren't projected on, so their neighbours' counts and shares take in part of that weight.", "These states are calculated without spin–orbit coupling, which would split Bi 6p."], "values": {"filled_shells": {"Pd 4d": {"electrons_per_atom": 9.3, "centre_eV": -3.44, "lower_mark_eV": -4.6, "upper_mark_eV": -2.0}, "Bi 6s": {"electrons_per_atom": 1.9, "centre_eV": -10.94, "lower_mark_eV": -12.8, "upper_mark_eV": -5.5}, "Bi 6p": {"electrons_per_atom": 3.0, "centre_eV": -3.05, "lower_mark_eV": -7.0, "upper_mark_eV": -0.6}}, "states_at_the_fermi_level_per_eV_per_atom": 0.42, "mean_states_per_eV_per_atom_in_ranges_from_the_fermi_level": {"−1.5 to 0 eV": 0.51, "−0.3 to 0 eV": 0.49, "0 to 0.3 eV": 0.39, "0 to 1.5 eV": 0.49}, "shares_at_the_fermi_level_percent": {"Bi 6p": 79, "Pd 4d": 10, "Bi 6s": 8, "the rest": 4}, "states_at_the_fermi_level_per_eV_per_atom_of_its_element": {"Pd 4d": 0.21, "Bi 6s": 0.041, "Bi 6p": 0.42}}, "structure": {"origin_choice": 2, "cell": {"a": 6.685, "c": 6.215}, "sites": [["Pd", "2a", 0.25, 0.25, 0], ["Bi", "8m", 0.0714, 0.9286, 0.2561]], "relaxed_in": "r²SCAN+rVV10", "starting_structure": "a calculated one, made by putting other elements into a structure from the Materials Project or the Crystallography Open Database and relaxing it with the learned potential PET-OMat"}, "ground_state": {"method": "r²SCAN+rVV10", "program": "our DFT code", "energy_above_hull_meV_per_atom": 56, "magnetic_order": "none"}, "notes_on_the_results": {"notes": ["Within 1.5 eV of the Fermi level the density of states, per eV and atom and averaged over about 0.1 eV, is highest (0.65) at +1.30 eV. Within 1.5 eV of the Fermi level it is lowest (0.36) at +0.70 eV."]}, "run_times": {"this_property": ["Our DFT code, r²SCAN+rVV10 single point with density of states (10 atoms, 6×6×6 k-mesh, 1,100-point k-mesh for the density of states): 32 s on 16 vCPUs (AMD EPYC)."]}}